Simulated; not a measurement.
{"formula": "C9H17NO6", "space_group": "P2_1", "property": "vacancy", "of": {"defect": "H vacancy", "site": ["H", "2a", 0.3805, 0.0296, 0.4763], "charge": 0}, "method": {"name": "r²SCAN+rVV10 supercell, relaxed in a fixed cell", "program": "dft", "known_error": "In 25 pure metals the vacancy's energy was 0.3 eV from the measured one on average and up to 1.1 eV off, and five vacancies other than O's in compounds with a gap were 0.2 to 1.1 eV too low; no alloy or metallic compound was checked, and of magnetic compounds only two oxides, whose O vacancies were 0.3 and 0.9 eV too high."}, "notes": ["It is in a supercell of 198 atoms that repeats every 8.7 Å.", "In the compound the chemical potential of H is at most its element's, and wherever it is lower, the vacancy costs less by as much.", "Only the neutral defect was calculated, though in a crystal with a gap a charged one may cost less.", "An element's sites are numbered in the order in which the structure lists them.", "The remaining notes are on the crystal's structure and ground state.", "The gap in r²SCAN+rVV10 is typically 20 to 30% too narrow, by our tests."], "structure": {"cell": {"a": 4.753, "b": 16.596, "c": 6.528, "beta": 100.17}, "sites": [["C", "2a", -0.0043, 0, 0.2724], ["C", "2a", 0.0178, 0.7551, 0.1664], ["C", "2a", 0.0573, 0.1655, 0.8216], ["C", "2a", 0.1327, 0.9499, 0.6321], ["C", "2a", 0.1987, 0.2051, 0.1763], ["C", "2a", 0.2927, 0.1525, 1.0103], ["C", "2a", 0.2481, 0.9758, 0.4371], ["C", "2a", 0.3817, 0.9345, 0.8086], ["C", "2a", 0.4237, 0.2219, 0.3662], ["H", "2a", 0.0079, 0.1789, 0.2217], ["H", "2a", 0.0471, 0.8136, 0.8837], ["H", "2a", 0.0157, 1.0018, 0.6791], ["H", "2a", 0.0774, 0.2933, 0.7284], ["H", "2a", 0.1276, 0.628, 0.1647], ["H", "2a", 0.1218, 0.1506, 0.6741], ["H", "2a", 0.2319, 0.3979, 0.4794], ["H", "2a", 0.3229, 0.0899, 0.0583], ["H", "2a", 0.2465, 0.7671, 0.1961], ["H", "2a", 0.2765, 0.318, 0.0553], ["H", "2a", 0.2168, 0.4747, 1.0115], ["H", "2a", 0.3376, 0.2575, 0.4811], ["H", "2a", 0.38, 0.9093, 0.2231], ["H", "2a", 0.3805, 0.0296, 0.4763], ["H", "2a", 0.4996, 0.1738, 0.9798], ["H", "2a", 0.395, 0.7548, 0.6746], ["H", "2a", 0.4973, 0.6646, 0.5642], ["O", "2a", 0.0276, 0.4576, 0.8978], ["O", "2a", 0.0444, 0.3815, 0.4025], ["O", "2a", 0.1635, 0.5544, 0.6945], ["O", "2a", 0.3943, 0.8706, 0.9129], ["O", "2a", 0.4158, 0.9127, 0.3743], ["O", "2a", 0.4371, 0.491, 0.1621], ["N", "2a", 0.1015, 0.2805, 0.0537]], "relaxed_in": "r²SCAN+rVV10", "starting_structure": "a measured one from the Crystallography Open Database"}, "values": {"formation_energy_with_its_atom_put_in_its_element_eV": 1.63, "the_same_with_no_atom_moved_eV": 2.03, "element_as": "H₂ molecules", "change_of_net_moment_muB": 1.0}, "ground_state": {"method": "r²SCAN+rVV10", "program": "dft", "energy_above_hull_meV_per_atom": 132, "magnetic_order": "none"}, "notes_on_the_results": {"notes": ["Of the sites that DFT relaxed, the cheapest is H14.", "Relaxing moves the nearest atom, C, by 0.35 Å outwards. The only distance that shortens by 0.4 Å or more, to under 3.6 Å, is H–O, from 3.75 to 3.31 Å.", "The crystal's gap in r²SCAN+rVV10 is 5.18 eV, and the vacancy leaves 1.0 electrons in it, about 1.4 eV above the valence band, and 1.0 empty states in it, about 3.3 eV above the valence band.", "A learned potential (PET-OMat) gave DFT its first guesses, and found no other low minimum by pushing the atoms around this vacancy. From the undistorted crystal, DFT reached the same energy. Also relaxed: H3, 0.01 eV higher (its largest move is H's 0.62 Å and its highest filled level lies about 1.4 eV above the valence band); H1, 0.42 eV higher (its largest move is H's 0.33 Å and its highest filled level lies about 1.4 eV above the valence band); H10, 0.52 eV higher (its largest move is H's 0.59 Å); H2, 0.52 eV higher; H13 from the undistorted crystal, 0.79 eV higher; H7, 0.90 eV higher; H11, 0.95 eV higher; H13 from its first guess, 0.96 eV higher. Further sites were relaxed only with that potential, which can't rule out H9, H15, H8 and 6 more.", "The remaining notes are on the crystal's structure and ground state.", "Its volume ends 7% smaller than in the measured structure from which it began. The calculation leaves out thermal and zero-point expansion."]}, "run_times": {"this_property": ["Choice of a supercell: 1 s on 16 vCPUs (AMD EPYC).", "The learned potential PET-OMat, relaxations of a supercell with a vacancy (197 atoms, 17 defect positions): 22 min on 16 vCPUs (AMD EPYC).", "r²SCAN+rVV10 relaxation in a fixed cell, 33 runs (4 k-points): from 39 s (197 atoms, 8 steps) to 2.4 min (197 atoms, spin-polarised, 15 steps) on 16 vCPUs, summing to 36 min.", "r²SCAN+rVV10 single point, 45 runs: from 9 s (66 atoms, 12 k-points) to 84 s (197 atoms, 12 k-points, spin-polarised) on 16 vCPUs, summing to 25 min.", "Together these used 22 vCPU-hours.", "Its runs, timed or not, include those on the perfect crystal, but not any shared ones behind its element's energy."]}}